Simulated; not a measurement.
{"film": "amorphous In–Ga–Zn oxide (In:Ga:Zn = 1:4:1)", "defect": "one added H", "method": "Plane-wave PAW DFT in VASP 6.6.1, with the potentials In_d, Ga_d_GW, Zn, O and H, at 450 eV, in a periodic amorphous cell of about 72 metal atoms, made self-consistent at the one k-point (¼, ¼, ¼). Each run begins with a rough one in PBEsol, which in a charged cell gives a BRMIX warning, as it starts from neutral atoms. Every run is a single point at a structure that r²SCAN relaxed in our DFT code, in a cell that a learned potential had quenched. A defect's structure is a minimum from a search about one site. It needn't be the lowest there, nor its charge the stable one. The cell has one defect for about 100 O, and a uniform background cancels any charge. Its O are matched to the perfect film's by the least movement, which also names any vacant site, and a distance from the defect is from the nearest of that site and its H. The O K edge is the absorption of X-rays by one O's 1s electron, in the dipole approximation, as the mean of three polarisations. The cell is made self-consistent, without spin, with a whole 1s electron or half of one taken from that O and from the cell, in the meta-GGA r²SCAN or LAK. With that density held, the empty levels are found at four special k-points. A line's energy is its level, plus the cost in total energy of the whole hole in the same functional, plus one constant for each method, which puts crystalline ZnO's highest peak at 537.6 eV, the median of seven published spectra, which span 1.1 eV. Lines are Gaussians, 1 eV wide at half height, and there are no vibrations or excitations of a second electron. Everything is for 528 to 548 eV. The edge is where the cross-section first reaches 0.25 Mb, the mean energy is weighted by it, and a peak is a maximum that stands out by 3% of the highest. An initial-state shift is the depth of r²SCAN's 1s level with no hole, less the mean in the perfect cell. For that, the levels of the half of the atoms that lie furthest from the defect are aligned with the perfect cell's. The O is the hydroxyl's, or at a vacancy the one within 4 Å whose level the vacancy changes most, up or down. It's compared with the O at the same site of the perfect film. A film's spectrum would be the mean over all its O. The initial-state shifts aren't corrected for the charged defect's periodic images or background. In, Ga and Zn count as bonded to O within 2.65, 2.35 and 2.5 Å, and to H within 2.45, 2.2 and 2.25, and H to O within 1.3.", "film's_making": "The film is modelled by 8 cubic, periodic and stoichiometric cells of 174 atoms, with no surface and no hydrogen of their own. A learned potential cooled each from a melt, at 10 K/ps from 1,900 to 700 K, at no pressure. r²SCAN relaxed the cells to zero pressure, though a cube keeps a shear stress of about 1 GPa, and aged them: it put a vacancy (neutral, and +2) or a proton at each O, or a hydride beside each metal atom, relaxed, undid that and relaxed again, and kept any form that was over 0.04 eV lower with no O–O or metal–metal bond. A wider search can still find lower ones. A sputtered or ALD film isn't made so, and its structure may differ.", "known_errors": "At three sites in r²SCAN with a whole hole, a 3×3×3 mesh in place of the four k-points changed the cross-section by 1% on average, and moved the edge and peaks by at most 0.1 eV, though a faint peak can come or go. No larger cell was tried, and no second code has repeated a spectrum.", "lab_check": "Six measured peaks of crystalline β-Ga₂O₃, In₂O₃ and Mg(OH)₂ were compared with our nearest ones. On the scale that we had fixed beforehand, from the highest peaks of ZnO and MgO, r²SCAN's with a whole hole were 1.0 eV off on average, or 30% of the peaks' spacing, which misses our bar of 15%. That matched different peaks of MgO, so after seeing the spectra we set the scale here on ZnO alone. On it the miss is 0.5 eV (15%) with a whole hole in either functional, which is no fresh test. Half a hole does as well on the oxides, but gives no separate first peak in the hydroxide. The heights weren't checked, and we found no measured spectrum of a film like these or of a defect.", "series": "O K edges: added H atoms in amorphous In–Ga–Zn oxide (In:Ga:Zn = 1:4:1)", "cell": {"name": "cell 6, site 126", "atoms_with_no_defect": "In12 Ga48 Zn12 O102", "side_Å": 13.08, "film's_density_g/cm³": 5.53}, "charge": "+1", "hydrogen_is": "a hydroxyl", "atoms_within_4_Å_of_the_defect_or_described_below,_by_their_numbers_in_this_cell,_xyz_in_Å": "H 174: 0.00 0.00 0.00; O 118: 0.27 -0.49 -0.83; O 100: -0.16 0.58 1.58; Ga 31: 1.37 -1.78 -0.03; Zn 68: -2.07 0.37 1.17; O 126: -2.38 -0.87 -0.40; Ga 22: -1.34 -1.53 -1.81; O 173: 0.87 2.31 -1.20; In 8: 0.02 2.66 0.74; In 9: 0.54 0.94 -2.65; O 109: 0.21 -2.82 0.87; O 151: -2.07 2.24 0.41; O 111: 2.61 -1.20 1.21; Ga 13: 0.42 0.11 3.25; O 167: -0.25 -0.99 -3.29; O 169: -1.65 1.73 -2.58; Ga 59: 3.12 0.67 1.49; O 96: 2.27 2.35 1.37; O 159: 1.96 -2.64 -1.50; O 129: 3.51 0.86 -0.45; O 143: -3.07 -0.73 2.35; O 161: -1.29 -3.37 -1.57", "O": "atom 118", "is": "a hydroxyl's O", "neighbours_(and_how_many_O_each_metal_has)": "Ga at 1.87 Å (4 O), Ga at 2.15 Å (5 O), In at 2.34 Å (6 O); H at 0.995 Å", "from_the_defect_Å": 1.0, "in_the_perfect_film": "Ga at 1.81 Å (4 O), Ga at 1.92 Å (5 O), In at 2.15 Å (6 O)", "moved_from_there_Å": 0.26, "initial-state_shift_in_r²SCAN_eV": 1.19, "of_which_the_change_from_the_perfect_film_eV": 1.47, "absorption_in_the_perfect_film": {"cross-section_in_Mb_at_every_0.5_eV_from_528_eV": {"r²SCAN, whole hole": "0.00 0.00 0.00 0.00 0.00 0.01 0.03 0.08 0.18 0.36 0.57 0.80 1.12 1.25 0.99 0.78 0.76 0.77 0.74 0.66 0.56 0.49 0.50 0.56 0.62 0.58 0.51 0.49 0.50 0.51 0.54 0.50 0.45 0.43 0.40 0.38 0.34 0.33 0.34 0.35 0.36", "r²SCAN, half a hole": "0.00 0.00 0.00 0.00 0.00 0.02 0.05 0.11 0.19 0.30 0.42 0.60 0.91 1.17 1.13 0.98 0.91 0.93 0.98 0.89 0.72 0.61 0.62 0.70 0.73 0.66 0.61 0.59 0.60 0.66 0.67 0.60 0.56 0.53 0.50 0.43 0.39 0.39 0.39 0.40 0.42", "LAK, whole hole": "0.00 0.00 0.00 0.00 0.00 0.01 0.04 0.09 0.19 0.37 0.56 0.77 1.09 1.20 0.97 0.79 0.77 0.76 0.71 0.61 0.52 0.46 0.47 0.54 0.59 0.54 0.48 0.47 0.49 0.51 0.53 0.49 0.45 0.43 0.40 0.37 0.34 0.33 0.33 0.34 0.35"}, "peaks_in_eV_(and_Mb)": {"r²SCAN, whole hole": "534.4 (1.26), 540.0 (0.62), 543.0 (0.54)", "r²SCAN, half a hole": "534.6 (1.19), 537.0 (0.98), 539.8 (0.73), 542.8 (0.68)", "LAK, whole hole": "534.4 (1.21), 540.0 (0.59), 542.9 (0.53)"}, "edge_eV": {"r²SCAN, whole hole": 532.23, "r²SCAN, half a hole": 532.27, "LAK, whole hole": 532.18}, "mean_energy_eV": {"r²SCAN, whole hole": 538.76, "r²SCAN, half a hole": 539.1, "LAK, whole hole": 538.76}}, "absorption_with_the_defect": {"cross-section_in_Mb_at_every_0.5_eV_from_528_eV": {"r²SCAN, whole hole": "0.00 0.00 0.00 0.00 0.00 0.00 0.00 0.00 0.00 0.00 0.02 0.07 0.20 0.43 0.70 0.95 1.16 1.18 1.11 1.07 1.05 1.08 1.09 1.00 0.82 0.80 0.90 0.81 0.59 0.48 0.45 0.44 0.46 0.49 0.48 0.39 0.34 0.32 0.33 0.33 0.33", "r²SCAN, half a hole": "0.00 0.00 0.00 0.00 0.00 0.00 0.00 0.00 0.00 0.01 0.04 0.10 0.19 0.32 0.48 0.70 0.91 0.99 0.94 0.88 0.94 1.10 1.21 1.11 0.90 0.86 1.09 1.19 1.03 0.82 0.69 0.65 0.68 0.70 0.61 0.51 0.46 0.45 0.43 0.39 0.39", "LAK, whole hole": "0.00 0.00 0.00 0.00 0.00 0.00 0.00 0.00 0.00 0.00 0.02 0.06 0.17 0.38 0.64 0.89 1.14 1.22 1.15 1.09 1.06 1.07 1.06 0.99 0.81 0.74 0.86 0.81 0.58 0.46 0.43 0.42 0.44 0.49 0.48 0.40 0.34 0.32 0.33 0.33 0.33"}, "peaks_in_eV_(and_Mb)": {"r²SCAN, whole hole": "536.3 (1.20), 538.9 (1.09), 541.1 (0.91), 544.7 (0.49)", "r²SCAN, half a hole": "536.5 (0.99), 539.0 (1.21), 541.4 (1.20), 544.4 (0.70)", "LAK, whole hole": "536.4 (1.22), 541.2 (0.87), 544.7 (0.50)"}, "edge_eV": {"r²SCAN, whole hole": 534.13, "r²SCAN, half a hole": 534.25, "LAK, whole hole": 534.21}, "mean_energy_eV": {"r²SCAN, whole hole": 539.73, "r²SCAN, half a hole": 540.45, "LAK, whole hole": 539.76}}, "change_from_the_perfect_film_eV": {"edge": {"r²SCAN, whole hole": 1.9, "r²SCAN, half a hole": 1.98, "LAK, whole hole": 2.03}, "mean energy": {"r²SCAN, whole hole": 0.97, "r²SCAN, half a hole": 1.35, "LAK, whole hole": 1.0}}, "run_times": ["r²SCAN ground state, with core levels and field gradients, in VASP, 2 runs (174 to 175 atoms): 579 to 1,000 s each on 16 vCPUs (AMD EPYC, Intel Xeon).", "r²SCAN single point with a core hole, and its absorption at that density, in VASP, 2 runs (174 to 175 atoms): 2,461 to 2,968 s each on 16 vCPUs (AMD EPYC).", "r²SCAN single point with half a core hole, and its absorption at that density, in VASP, 2 runs (174 to 175 atoms): 2,449 to 2,623 s each on 16 vCPUs (Intel Xeon).", "LAK single point with a core hole, and its absorption at that density, in VASP, 2 runs (174 to 175 atoms): 2,418 to 4,700 s each on 16 vCPUs (AMD EPYC, Intel Xeon).", "LAK ground state, with core levels and field gradients, in VASP, 2 runs (174 to 175 atoms): 661 to 875 s each on 16 vCPUs (AMD EPYC, Intel Xeon)."]}